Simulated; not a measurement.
{"molecule": "Sc(MeCp)2", "what": "How bis(methylcyclopentadienyl)scandium ionises, takes up an electron and breaks into ions, in the gas", "formula": "C12H14Sc", "ligands": {"MeCp": "methylcyclopentadienyl"}, "about": "Each species is calculated as one molecule in vacuum, in its lowest form found. Molecules are chosen to fill series, and some have never been made.", "series": ["The ions of M(MeCp)2, in the gas", "The ions of ScX2, in the gas", "The ions of Sc(MeCp)ₙ, in the gas", "Ions by the loss of MeCp from M(MeCp)2, in the gas", "Ions by the loss of X from ScX2, in the gas", "Ions by the loss of MeCp from Sc(MeCp)ₙ, in the gas"], "method": {"program": "PySCF 2.15.1, with density fitting. Our own code converges most of its orbitals, by direct minimisation, moves the atoms, and does some of its sums in a faster order.", "structures": "Relaxed in ωB97X-D3(BJ) and def2-TZVP (def2-SVP on C and H past 12 atoms), with core potentials beyond Kr, and with diffuse s and p functions for an anion. Differences of its forces gave the harmonic vibrations. Hirshfeld's charges and spins rest on spherical, spin-restricted Hartree–Fock atoms in their ground configurations, with fractional fillings.", "search": "A neutral's shapes, conformers and spins were searched with the learned potential OrbMol-v2, and then with DFT. Each ion was relaxed in its likely spins, first in def2-SVP, from the neutral's structure, from forms that the potential proposed and, with up to 8 atoms, from stretched and bent ones. It's the lowest form that any start reached, even if its bonds changed. Other isomers weren't searched for, and may lie lower.", "energies": "Differences of single points on those structures, with all electrons and scalar relativity (X2C), in x2c-TZVPPall with diffuse s, p and d functions (on H, x2c-TZVPall with a diffuse s). Each electronic state is the lowest found in ωB97X-D3(BJ), and the other methods start from it. Open shells are unrestricted, and so is a singlet where that was found to lower it. The main method is ωB97M-V, whose VV10 term is added after convergence, and B2GP-PLYP is a double hybrid. Each species has the spin that is lowest in ωB97M-V, unless all three other functionals put another lower. PBE0, and r²SCAN more so, tend to spread a hole or an extra electron too widely, which makes such ions too stable. An anion counts only if it holds its electron, in ωB97M-V and at its own structure, since the energy of one that doesn't depends on the basis.", "shared_terms": "Every method's value includes the same spin–orbit shift, from two-component X2C with Boettger's screening, in a split-valence basis, with 30% exact and 70% non-collinear Slater exchange, whose spin part is scaled where a transition metal's spin would otherwise change. In tests that scaling itself lowered a state by up to 0.14 eV (2% of an ionisation energy), and which states had it isn't recorded. The shift can also miss much of a degenerate level's lowering, which matters most in small radicals of heavy metals. Adiabatic values and thresholds are for 0 K, with the same unscaled zero-point energies. Vertical ones have none. An affinity is positive where the anion lies below the neutral.", "neutrals_whose_search_was_refined_in_PBE0-D3(BJ)_in_dft": ["Sc(MeCp)2", "MeCp"]}, "checks_against_measurements": ["On 24 measured vertical ionisation energies of transition metals' compounds (d⁰ and d¹⁰ halides and oxides, metallocenes and two carbonyls), ωB97M-V is off by a mean of 0.22 eV (2.3%), which passes the limit of 5% that was set beforehand, as do its trends. It had no case like this one, so this counts as unchecked.", "On 23 measured adiabatic ionisation energies of transition metals' compounds (small oxides, carbonyls, Cp compounds and three monofluorides), ωB97M-V is off by a mean of 0.22 eV (2.9%), which passes the limit of 5% that was set beforehand, as do its trends. It had no case like this one, so this counts as unchecked.", "On 16 measured thresholds of dissociative ionisation (of halomethanes, three hydrides and three carbonyls), ωB97M-V is off by a mean of 0.25 eV (2.1%), which passes the limit of 3% that was set beforehand, as do its trends. It had no case like this one, so this counts as unchecked.", "Vertical affinities and the other thresholds have no check of their own."], "check_of_the_search": "120 of these molecules, of up to 25 atoms, were drawn at random and calculated again from other starts, with twice the search. Of 63 main-group ones, 59 kept their ionisation energies and adiabatic affinity within 0.05 eV (about 0.5% of an ionisation energy), and in 1 a value changed by over 0.2 eV or only one search found the ion. Of 57 with a transition metal, 54 kept their ionisation energies and adiabatic affinity within 0.05 eV (about 0.5% of an ionisation energy), and in none a value changed by over 0.2 eV or only one search found the ion.", "check_in_a_second_code": "Psi4 1.11 repeated ωB97M-V's single points for 56 small molecules drawn at random, from its own first guess and with no search for the electronic state. Of 99 adiabatic ionisation energies and affinities, 88 agree within 0.02 eV (about 0.2% of an ionisation energy, or 1% of an affinity), and 9 differ by over 0.1 eV. In 8 of those Psi4's total energies are the higher, as they would be if it stopped in a higher state. The median difference is 0.3 meV. ", "doubts": ["Some of these results are doubtful; see the notes after them."], "ionisation": {"vertical_ionisation_energy": {"eV": {"ωB97M-V": 5.05, "PBE0-D3(BJ)": 5.04, "r²SCAN-D4": 5.08, "B2GP-PLYP-D3(BJ)": 4.88}, "agreement": "They agree on its sign, and span 0.20 eV (4% of ωB97M-V's).", "of_which_eV": {"spin–orbit": 0.0}}, "adiabatic_ionisation_energy": {"eV": {"ωB97M-V": 4.99, "PBE0-D3(BJ)": 4.96, "r²SCAN-D4": 4.98, "B2GP-PLYP-D3(BJ)": 4.83}, "agreement": "They agree on its sign, and span 0.16 eV (3% of ωB97M-V's).", "of_which_eV": {"zero-point": 0.08, "spin–orbit": 0.0}}, "the_ion's_relaxation_from_the_neutral's_structure_in_ωB97M-V_eV": -0.13, "the_orbital_that_is_emptied_in_ωB97M-V": {"percent_on": {"Sc 3d": 66, "C 2p": 16, "beyond the free atoms' filled and partly filled shells": 17}, "rms_radius_Å": 1.6, "without_that_electron_it_is_a": "singlet"}}, "attachment": {"notes": ["At the neutral's structure, Sc(MeCp)2⁻ isn't bound in these calculations, so no vertical affinity is given.", "The lowest form found of Sc(MeCp)2⁻ doesn't hold its electron in ωB97M-V."]}, "breaking": {"a_threshold_is": "The least energy that an electron has to bring, for two parts at rest in their lowest forms. An ion can appear later than that, since no barrier or rate of breaking is calculated, and attachment happens only at the molecule's resonances, which aren't calculated either. A negative threshold means that the step gives out energy. To break a bond into neutrals or an ion pair, an electron usually has to excite the molecule first, which can take several eV more than the energy given. Only the breaks that are listed were calculated, and another, such as one within a ligand or the loss of H2 or HX, may need less.", "breaks": [{"parts": [{"species": "Sc(MeCp)", "name": "(methylcyclopentadienyl)scandium", "spins": {"Sc(MeCp)": "triplet", "Sc(MeCp)⁺": "doublet", "Sc(MeCp)⁻": "doublet"}, "in_ωB97M-V_eV": {"adiabatic ionisation energy": 5.26, "adiabatic electron affinity": 0.67}}, {"species": "MeCp", "name": "methylcyclopentadienyl radical", "spins": {"MeCp": "doublet", "MeCp⁺": "triplet", "MeCp⁻": "singlet"}, "in_ωB97M-V_eV": {"adiabatic ionisation energy": 8.0, "adiabatic electron affinity": 1.6}}], "thresholds": [{"bond dissociation energy at 0 K": "Sc(MeCp)2 → Sc(MeCp) + MeCp", "eV": {"ωB97M-V": 4.49, "PBE0-D3(BJ)": 4.33, "r²SCAN-D4": 4.24, "B2GP-PLYP-D3(BJ)": 4.6}, "agreement": "They agree on its sign, and span 0.36 eV (8% of ωB97M-V's).", "of_which_eV": {"zero-point": -0.1, "spin–orbit": 0.0}}, {"dissociative ionisation": "e⁻ + Sc(MeCp)2 → Sc(MeCp)⁺ + MeCp + 2 e⁻", "eV": {"ωB97M-V": 9.75, "PBE0-D3(BJ)": 9.69, "r²SCAN-D4": 9.65, "B2GP-PLYP-D3(BJ)": 9.98}, "agreement": "They agree on its sign, and span 0.33 eV (3% of ωB97M-V's).", "of_which_eV": {"zero-point": -0.09, "spin–orbit": 0.0}, "dissociation_energy_of_Sc(MeCp)2⁺_into_these_in_ωB97M-V_eV": 4.76}, {"dissociative ionisation": "e⁻ + Sc(MeCp)2 → Sc(MeCp) + MeCp⁺ + 2 e⁻", "eV": {"ωB97M-V": 12.49, "PBE0-D3(BJ)": 12.23, "r²SCAN-D4": 12.08, "B2GP-PLYP-D3(BJ)": 12.47}, "agreement": "They agree on its sign, and span 0.41 eV (3% of ωB97M-V's).", "of_which_eV": {"zero-point": -0.07, "spin–orbit": 0.0}, "dissociation_energy_of_Sc(MeCp)2⁺_into_these_in_ωB97M-V_eV": 7.5}, {"dissociative attachment": "e⁻ + Sc(MeCp)2 → Sc(MeCp)⁻ + MeCp", "eV": {"ωB97M-V": 3.82, "PBE0-D3(BJ)": 3.79, "r²SCAN-D4": 3.71, "B2GP-PLYP-D3(BJ)": 3.99}, "agreement": "They agree on its sign, and span 0.28 eV (7% of ωB97M-V's).", "of_which_eV": {"zero-point": -0.13, "spin–orbit": 0.0}}, {"dissociative attachment": "e⁻ + Sc(MeCp)2 → Sc(MeCp) + MeCp⁻", "eV": {"ωB97M-V": 2.89, "PBE0-D3(BJ)": 2.78, "r²SCAN-D4": 2.73, "B2GP-PLYP-D3(BJ)": 2.94}, "agreement": "They agree on its sign, and span 0.21 eV (7% of ωB97M-V's).", "of_which_eV": {"zero-point": -0.12, "spin–orbit": 0.0}}, {"ion pair": "e⁻ + Sc(MeCp)2 → Sc(MeCp)⁺ + MeCp⁻ + e⁻", "eV": {"ωB97M-V": 8.15, "PBE0-D3(BJ)": 8.14, "r²SCAN-D4": 8.15, "B2GP-PLYP-D3(BJ)": 8.32}, "agreement": "They agree on its sign, and span 0.18 eV (2% of ωB97M-V's).", "of_which_eV": {"zero-point": -0.11, "spin–orbit": 0.0}}]}], "notes": ["In ωB97M-V the lowest dissociative ionisation here is e⁻ + Sc(MeCp)2 → Sc(MeCp)⁺ + MeCp + 2 e⁻, at 9.75 eV. It's the lowest in the other methods too.", "In ωB97M-V the lowest dissociative attachment here is e⁻ + Sc(MeCp)2 → Sc(MeCp) + MeCp⁻, at 2.89 eV. It's the lowest in the other methods too."]}, "structures": [{"species": "Sc(MeCp)2", "spin": "doublet", "⟨S²⟩_in_ωB97M-V": 0.75, "in_ωB97X-D3(BJ)": {"parts": [{"part": "Sc", "count": 1, "Hirshfeld_charge_e": 0.33, "Hirshfeld_spin": 0.76}, {"part": "MeCp", "count": 1, "distances_Å": {"Sc–C": [2.397, 2.416, 2.422, 2.455, 2.471]}, "Hirshfeld_charge_e": -0.17, "Hirshfeld_spin": 0.12}, {"part": "MeCp", "count": 1, "distances_Å": {"Sc–C": [2.402, 2.404, 2.44, 2.44, 2.477]}, "Hirshfeld_charge_e": -0.17, "Hirshfeld_spin": 0.12}], "angles_degrees": {"MeCp–Sc–MeCp": [165]}, "zero_point_energy_eV": 6.076, "atoms_Å": "Sc 0.000 0.000 0.000; C -0.258 -2.306 0.802; C -0.406 -2.361 -0.608; C 0.482 -3.107 -1.568; C -1.556 -1.597 -0.946; C -2.125 -1.079 0.257; C -1.313 -1.520 1.342; H 0.541 -2.785 1.370; H 0.572 -2.580 -2.531; H 0.078 -4.111 -1.778; H 1.494 -3.238 -1.157; H -1.950 -1.461 -1.955; H -3.047 -0.500 0.335; H -1.489 -1.324 2.401; C 2.326 0.701 0.227; C 2.059 0.731 -1.167; C 2.732 -0.107 -2.221; C 1.054 1.708 -1.387; C 0.705 2.293 -0.134; C 1.499 1.665 0.871; H 3.051 0.048 0.716; H 3.640 0.392 -2.599; H 2.069 -0.280 -3.082; H 3.036 -1.088 -1.824; H 0.636 1.975 -2.360; H -0.003 3.109 0.019; H 1.504 1.908 1.935"}}, {"species": "Sc(MeCp)2⁺", "spin": "singlet", "spins_relaxed": ["singlet", "triplet"], "starts_relaxed": {"by the learned potential": 24, "by DFT": 4}, "in_ωB97X-D3(BJ)": {"parts": [{"part": "Sc", "count": 1, "Hirshfeld_charge_e": 0.66}, {"part": "MeCp", "count": 1, "distances_Å": {"Sc–C": [2.377, 2.378, 2.382, 2.387, 2.397]}, "Hirshfeld_charge_e": 0.17}, {"part": "MeCp", "count": 1, "distances_Å": {"Sc–C": [2.375, 2.379, 2.384, 2.388, 2.417]}, "Hirshfeld_charge_e": 0.17}], "angles_degrees": {"MeCp–Sc–MeCp": [145]}, "zero_point_energy_eV": 6.153, "atoms_Å": "Sc 0.000 0.000 0.000; C 1.468 -0.295 -1.847; C 0.394 0.513 -2.308; C 0.493 1.927 -2.812; C -0.790 -0.276 -2.225; C -0.438 -1.570 -1.744; C 0.957 -1.580 -1.505; H 2.513 0.015 -1.789; H 1.326 2.470 -2.341; H 0.679 1.922 -3.898; H -0.437 2.490 -2.645; H -1.790 0.046 -2.526; H -1.124 -2.406 -1.592; H 1.540 -2.424 -1.135; C 1.704 1.020 1.319; C 1.824 -0.383 1.539; C 3.034 -1.228 1.264; C 0.618 -0.813 2.159; C -0.228 0.319 2.343; C 0.449 1.454 1.828; H 2.469 1.657 0.871; H 3.573 -0.893 0.366; H 2.770 -2.288 1.146; H 3.733 -1.155 2.113; H 0.397 -1.836 2.469; H -1.209 0.317 2.823; H 0.077 2.481 1.830"}}], "notes_on_the_results": {"doubts": ["The methods disagree on the spin of MeCp⁺: the singlet is lower in ωB97M-V, by up to 0.04 eV. The relaxed MeCp⁺ is taken as the triplet in every method."]}, "run_times": ["ωB97X-D3(BJ) relaxations of a neutral species, with its vibrations, and its single points in four functionals and with spin–orbit coupling, and its ions at that structure, its Hartree–Fock orbitals and its dipole in small fields, in PySCF (27 atoms): 2,893 s on 16 vCPUs (AMD EPYC).", "search over the ions' shapes, conformers and spins, with the learned potential OrbMol-v2, 3 runs (13 to 27 atoms): 37 to 381 s each on 4 vCPUs (AMD EPYC).", "ωB97X-D3(BJ) relaxations of a cation, with its vibrations, and its single points in four functionals and with spin–orbit coupling, in PySCF (27 atoms): 1,810 s on 16 vCPUs (Intel Xeon).", "ωB97X-D3(BJ) relaxations of an anion, in PySCF (27 atoms): 6,810 s on 16 vCPUs (AMD EPYC).", "search over shapes, conformers and spins, with the learned potential OrbMol-v2 (14 atoms): 48 s on 4 vCPUs (AMD EPYC).", "ωB97X-D3(BJ) relaxations of a neutral species, with its vibrations, and its single points in four functionals and with spin–orbit coupling, and its ions at that structure, its Hartree–Fock orbitals and its dipole in small fields, in PySCF (14 atoms): 1,493 s on 8 vCPUs (AMD EPYC).", "ωB97X-D3(BJ) relaxations of a cation, with its vibrations, and its single points in four functionals and with spin–orbit coupling, in PySCF (14 atoms): 487 s on 8 vCPUs (AMD EPYC).", "ωB97X-D3(BJ) relaxations of an anion, with its vibrations, and its single points in four functionals and with spin–orbit coupling, in PySCF (14 atoms): 880 s on 8 vCPUs (AMD EPYC).", "ωB97X-D3(BJ) relaxations of a neutral species, with its vibrations, and its single points in four functionals and with spin–orbit coupling, and its ions at that structure, its Hartree–Fock orbitals and its dipole in small fields, in PySCF (13 atoms): 669 s on 4 vCPUs (AMD EPYC).", "ωB97X-D3(BJ) relaxations of a cation, with its vibrations, and its single points in four functionals and with spin–orbit coupling, in PySCF (13 atoms): 481 s on 4 vCPUs (AMD EPYC).", "ωB97X-D3(BJ) relaxations of an anion, with its vibrations, and its single points in four functionals and with spin–orbit coupling, in PySCF (13 atoms): 534 s on 4 vCPUs (AMD EPYC)."]}